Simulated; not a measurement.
{"formula": "LaRu2Ga5", "space_group": "Immm", "property": "relaxed structure and formation energy", "method": {"name": "r²SCAN", "program": "dft", "known_error": "On alloys and other crystals with few anions or none in our tests, it missed measured formation enthalpies by 0.05 eV per atom and volumes by 1.5% on average. Its competing phases and elements may have used any of our builds. Put on one zero, their energies agreed within 0.13 meV per atom in nine of ten, but about one magnetic run in fifty ended in another state."}, "notes": ["A learned potential took the relaxation's first steps, and DFT finished it. No distortion of lower symmetry was looked for, except any that an order of spins or orbitals brings, so the crystal may be unstable against one.", "The hull is built from a list of measured and predicted phases of these elements, in the same method. Most of those were relaxed by a learned potential and then loosely by DFT, which in a few left the potential's cell as it was.", "In our tests the cohesive energies of 22 transition metals missed by 0.4 eV per atom on average, and a compound carries its elements' errors in proportion.", "The states at the Fermi level are averaged over about 0.1 eV.", "A label such as Ga1 counts that element's sites, in the structure's order.", "The formation energy is relative to double hcp La, hcp Ru and α-Ga.", "Our list of phases has no other structure of this formula, so none was compared."], "values": {"formation_energy_eV_per_atom": -0.471, "energy_above_hull_meV_per_atom": 90, "cohesive_energy_eV_per_atom": 4.31, "band_gap_eV": 0.0, "states_at_fermi_level_per_eV_per_atom": 0.45, "unenhanced_sommerfeld_coefficient_mJ_per_K2_per_mol_of_atoms": 1.05, "density_g_per_cm3": 7.83, "volume_Å3_per_atom": 18.28, "magnetic_order": "none", "dimensions_of_bonding": 3, "is_polar": false, "nearest_neighbours_Å": {"Ru–Ga": 2.39, "La–Ga": 3.33}, "neighbours": {"La": "10 Ga (8 at 3.33 and 2 at 3.50 Å) and 4 Ru at 3.43 Å", "Ru": "7 Ga (1 at 2.39, 2 at 2.46 and 4 at 2.58 Å) and 2 La at 3.43 Å", "Ga1": "2 Ru at 2.39 Å (180° apart), 8 Ga at 2.89 Å and 2 La at 3.50 Å [distorted cuboctahedron]", "Ga2": "3 Ru (1 at 2.46 and 2 at 2.58 Å), 6 Ga at 2.72 to 3.11 Å and 2 La at 3.33 Å"}, "lowest_mixture_of_other_formulas": [{"formula": "RuGa2", "space_group": "Fddd", "share_of_atoms": 0.562, "formation_energy_eV_per_atom": -0.439, "structure_is_from": "the Materials Project"}, {"formula": "LaRuGa2", "space_group": "Pnma", "share_of_atoms": 0.25, "formation_energy_eV_per_atom": -0.643, "structure_is_from": "OQMD"}, {"formula": "LaGa2", "space_group": "P6/mmm", "share_of_atoms": 0.188, "formation_energy_eV_per_atom": -0.819, "structure_is_from": "the Materials Project"}], "energy_above_that_mixture_meV_per_atom": 90}, "structure": {"cell": {"a": 4.053, "b": 6.991, "c": 10.322}, "sites": [["La", "2a", 0, 0, 0], ["Ru", "4j", 0.5, 0, 0.2683], ["Ga", "2d", 0.5, 0, 0.5], ["Ga", "8l", 0, 0.1943, 0.3496]], "relaxed_in": "r²SCAN", "before_relaxation": {"source": "a calculated one from the Alexandria database", "space_group": "Immm", "cell": {"a": 4.058, "b": 7.119, "c": 10.34}, "sites": [["La", "2a", 0, 0, 0], ["Ru", "4j", 0.5, 0, 0.2662], ["Ga", "2d", 0.5, 0, 0.5], ["Ga", "8l", 0, 0.1946, 0.3504]]}}, "notes_on_the_results": {"notes": ["No lower state came from starting with parallel or opposed spins."]}, "run_times": {"relaxation_and_ground_state": ["The learned potential PET-MAD, first guess at the structure, which DFT may not use (8 atoms): 13 s on 4 vCPUs (AMD EPYC).", "r²SCAN single point, 7 runs (8 atoms): from 11 s (288 k-points, light settings) to 52 s (288 k-points, spin-polarised, light settings) on 4 vCPUs (Intel Xeon), summing to 3.2 min.", "r²SCAN single point, 4 runs (16 atoms, 144 k-points, spin-polarised, light settings): 14 to 19 s each on 16 vCPUs (Intel Xeon), summing to 64 s.", "r²SCAN relaxation (8 atoms, 288 k-points, 6 steps): 13 s on 16 vCPUs (Intel Xeon).", "r²SCAN single point with band energies (8 atoms, 288 k-points, bands at 244 k-points): 12 s on 16 vCPUs (Intel Xeon).", "Together these used 37 vCPU-minutes."]}}